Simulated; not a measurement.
{"formula": "CrPaO5", "space_group": "C2", "property": "refractive index and optical absorption", "method": {"name": "r²SCAN by independent particles, moved to HSE06's gap, without excitons, local fields, phonons or spin–orbit coupling", "program": "dft", "known_error": "We have no test on magnets, and in our tests on 54 other crystals with direct gaps over 1.2 eV, it missed the refractive index measured below the gap by 3% on average."}, "notes": ["The onsets share the error of HSE06's gap. In our tests on 44 magnetic insulators of 3d metals, HSE06 missed the measured gap, mostly an edge of absorption, by 0.7 eV on average, and was usually too wide.", "The remaining notes are on the crystal's structure and ground state.", "Few compounds of Pa have been made, so a missing competing phase is likelier than usual.", "r²SCAN can choose the wrong magnetic order, or give one to a crystal that really has none."], "caution": "Some of these results are doubtful; see the notes after them.", "values": {"refractive_index_at_long_wavelengths": 2.61, "electronic_permittivity": 6.82, "refractive_index_at_589_nm": 2.96, "refractive_index_at_589_nm_by_polarisation": {"along b": 2.65, "along c": 2.74, "perpendicular to the bc plane": 3.41}, "birefringence_at_long_wavelengths": 0.501, "birefringence_at_589_nm": 0.762, "abbe_number": null, "onset_of_direct_absorption_at_1_per_μm_eV": 2.25, "onset_above_band_gap_eV": 0.25, "onset_of_direct_absorption_at_10_per_μm_eV": 2.79, "direct_absorption_at_589_nm_per_μm": 0, "efficiency_of_an_ideal_solar_cell_0.5_μm_thick_by_direct_absorption_percent": 15.9}, "structure": {"cell": {"a": 8.561, "b": 6.339, "c": 7.282, "beta": 115.15}, "sites": [["Cr", "4c", 0.0002, 0, 0.2517], ["Pa", "2a", 0, 0.5598, 0], ["Pa", "2b", 0, 0.4534, 0.5], ["O", "2a", 0, 0.9163, 0], ["O", "2b", 0, 0.0908, 0.5], ["O", "4c", 0.0105, 0.7195, 0.7097], ["O", "4c", 0.0181, 0.3258, 0.221], ["O", "4c", 0.2187, 0.0527, 0.8719], ["O", "4c", 0.2258, 0.0093, 0.3599]], "relaxed_in": "r²SCAN", "starting_structure": "a calculated one from the Alexandria database"}, "ground_state": {"method": "r²SCAN", "program": "dft", "energy_above_hull_meV_per_atom": 146, "magnetic_order": "antiferromagnetic", "kind_of_order_is_decided_in_this_method": false}, "notes_on_the_results": {"notes": ["Every transition is moved up by 1.41 eV, which makes the least direct gap 2.15 eV, as in HSE06. The band gap in HSE06 is 2.00 eV, and without phonons nothing is absorbed between the two.", "The transition across r²SCAN's least direct gap is forbidden or nearly so: its Kane energy 2|p|²/m is under 0.01 eV. The first transition at that point whose mean Kane energy is 1 eV or more lies 2.59 eV higher.", "Some polarisation reaches 1 per μm at 2.20 eV, and at 2.35 eV all of them do, a spread of 0.15 eV. The first polarisation lies along b and the last at 5° from c, 90° apart.", "Up to 9 eV, the mean ε₂, smoothed by 0.1 eV, has peaks of 8.2 at 3.8 eV and 8.0 at 4.8 eV.", "The mean index rises by 0.1586 from 656 to 486 nm, for an Abbe number of 12.4, which doesn't count, since the crystal absorbs at or near those wavelengths.", "Sunlight (AM1.5G) offers 14.5 mA/cm² above the band gap of 2.00 eV, of which a film 500 nm thick on a mirror, with no reflection at its front, absorbs 10.2 by direct transitions. With only the radiative loss of a perfect absorber with that gap, a film's efficiency would be 15.9%. That is as uncertain as the absorption near the edge.", "The shift exceeds the gap that it corrects, so the strength of the absorption near the edge is uncertain. Where that absorption is strong, the index is uncertain too, even at long wavelengths. In a magnet one shift for all transitions is crude, and those within an ion's own shell, which colour many such crystals, are missing. If p, d or f levels of Pa form a band edge, spin–orbit coupling mixes them, which can brighten a weak or forbidden transition, though not one that parity forbids, and can shrink the spread between polarisations. r²SCAN misplaces the f levels of Pa, so the transitions from or to them are unreliable.", "The remaining notes are on the crystal's structure and ground state.", "The crystal's relaxation began in space group C2/c with 14 atoms in the primitive cell, and didn't keep that symmetry.", "Without a U, the gap in r²SCAN of a compound with moments on an open d shell can be several times too narrow."]}, "run_times": {"this_property": ["HSE06 single point with band energies (28 atoms, 30 k-points, bands at 7 k-points, spin-polarised): 15 min on 16 vCPUs (Intel Xeon).", "r²SCAN single point with independent-particle optics, 2 runs (28 atoms, 120 k-points, spin-polarised): 76 s (1 k-point for the optics, 104 empty bands) and 48 min (147 empty bands, k·p interpolation between the k-points) on 16 vCPUs.", "Together these used 17 vCPU-hours."]}}